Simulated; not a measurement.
{"formula": "ZrIrIn", "space_group": "P-62m", "property": "orbital make-up of the electronic states", "method": {"name": "r²SCAN, with Löwdin's projections of the states", "program": "our DFT code", "known_error": "In our tests on 61 crystals, our DFT code and VASP agreed within 0.05 eV on a centre and 1 point on a share nine times in ten, but another choice of orbitals often changes a share by 10 to 60% of itself, and typically moves a centre by 0.1 eV, or by 0.3 for an early metal's d and 0.7 for a metal's p."}, "notes": ["Our DFT code projects the states on free atoms' orbitals, made orthogonal by Löwdin's method, and our own script averages over energy, so counts and shares are approximate.", "A shell's centre is the mean energy of the middle 80% of its filled states, over all its element's atoms, and its marks are the means around their 10% and 90% points. Its count includes its share of the bonds, so a formally empty shell has one too.", "Energies are from the Fermi level, and states are counted down to −12 eV, or −17 for Zr 4d, In 5s and In 5p. A shell may have gaps between its marks, so its centre is a mean and needn't be a level. Weight in a distant band can pull a mark far out, and the centre too.", "Densities of states are of both spins, and are converged to about 5%, except beside narrow peaks and in dips. Those at the Fermi level are averaged over about 0.1 eV, so beside a steep edge they take in its tail.", "The rest of the states lies in shells that aren't named, such as most elements' outer s, or in no orbital, as between the atoms. Most metals' empty p shells aren't projected on, so their neighbours' counts and shares take in part of that weight.", "These states are calculated without spin–orbit coupling, which would split In 5p and Ir 5d."], "caution": "The crystal's structure or ground state is in some doubt; see the notes after the results.", "values": {"filled_shells": {"Zr 4d": {"electrons_per_atom": 3.0, "centre_eV": -2.42, "lower_mark_eV": -5.3, "upper_mark_eV": -0.4}, "Ir 5d": {"electrons_per_atom": 8.0, "centre_eV": -2.8, "lower_mark_eV": -4.3, "upper_mark_eV": -1.4}, "In 5s": {"electrons_per_atom": 1.1, "centre_eV": -6.44, "lower_mark_eV": -8.4, "upper_mark_eV": -2.5}, "In 5p": {"electrons_per_atom": 2.3, "centre_eV": -3.06, "lower_mark_eV": -6.4, "upper_mark_eV": -0.5}}, "states_at_the_fermi_level_per_eV_per_atom": 0.29, "mean_states_per_eV_per_atom_in_ranges_from_the_fermi_level": {"−1.5 to 0 eV": 0.59, "−0.3 to 0 eV": 0.6, "0 to 0.3 eV": 0.19, "0 to 1.5 eV": 0.45}, "shares_at_the_fermi_level_percent": {"Zr 4d": 36, "Ir 5d": 28, "In 5p": 27, "In 5s": 1, "the rest": 7}, "states_at_the_fermi_level_per_eV_per_atom_of_its_element": {"Zr 4d": 0.32, "Ir 5d": 0.25, "In 5s": 0.012, "In 5p": 0.24}}, "structure": {"cell": {"a": 7.683, "c": 3.324}, "sites": [["Zr", "3f", 0.3903, 0, 0], ["Ir", "1a", 0, 0, 0], ["Ir", "2d", "1/3", "2/3", 0.5], ["In", "3g", 0.7216, 0, 0.5]], "relaxed_in": "r²SCAN", "starting_structure": "a calculated one from the Open Quantum Materials Database"}, "ground_state": {"method": "r²SCAN", "program": "our DFT code", "energy_above_hull_meV_per_atom": 4, "magnetic_order": "ferromagnetic", "kind_of_order_is_decided_in_this_method": false}, "notes_on_the_results": {"notes": ["Within 1.5 eV of the Fermi level the density of states, per eV and atom and averaged over about 0.1 eV, is highest (1.01) at −0.70 eV. It stays above half of that from −1.03 to −0.43 eV. Within 1.5 eV of the Fermi level it is lowest (0.17) at +0.15 eV.", "The remaining notes are on the crystal's structure and ground state.", "The magnetic order is undecided, since the lowest states are too close to rank with confidence. DFT often gives a metal weak moments that the real one lacks, so this one's may not be real.", "Spin–orbit coupling takes the ground state's density of states at the Fermi level from 0.29 to 0.22 per eV per atom."]}, "run_times": {"this_property": ["Our DFT code, r²SCAN single point with density of states (9 atoms, 396 k-points, 2,000-point k-mesh for the density of states, spin-polarised): 60 s on 16 vCPUs (AMD EPYC)."]}}